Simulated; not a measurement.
{"formula": "SrCO3", "space_group": "Pnma", "property": "relaxed structure and ground state", "method": {"name": "r²SCAN", "program": "VASP 6.6.1", "in_general": "The crystal is relaxed with density functional theory in VASP, a plane-wave PAW code, using r²SCAN, a meta-GGA functional, with spin. DFT starts from a learned potential's guess (PET-MAD or PET-OMat) where that lies near the starting structure, and from the starting structure too where the guess goes far. A few collinear magnetic orders are tried wherever a moment survives, and the relaxation keeps the starting symmetry unless such an order lowers it. All this is at 0 K, for perfectly ordered crystals, without zero-point energy, spin–orbit coupling, a Hubbard U or long-range dispersion forces. VASP gives the energies, forces and stresses, and our own optimiser moves the atoms and the cell, with the stress corrected for the finite cutoff."}, "values": {"volume_Å3_per_atom": 12.91, "density_g_per_cm3": 3.8, "formation_energy_eV_per_atom": -2.463, "cohesive_energy_eV_per_atom": 6.03, "band_gap_eV": 5.11, "least_direct_gap_eV": 5.13, "magnetic_order": "none"}, "structure": {"cell": {"a": 5.997, "b": 5.114, "c": 8.422}, "sites": [["Sr", "4c", 0.2434, 0.25, 0.0837], ["C", "4c", 0.0868, 0.25, 0.7414], ["O", "4c", 0.0964, 0.25, 0.5889], ["O", "8d", 0.0873, 0.032, 0.8182]], "relaxed_in": "r²SCAN", "starting_structure": "a measured one from the Crystallography Open Database", "before_relaxation": {"space_group": "Pnma", "cell": {"a": 6.02, "b": 5.093, "c": 8.376}, "sites": [["Sr", "4c", 0.2417, 0.25, 0.0841], ["C", "4c", 0.08, 0.25, 0.742], ["O", "4c", 0.095, 0.25, 0.587], ["O", "8d", 0.088, 0.031, 0.819]]}}, "measured": ["Measured at an unlisted temperature: a = 6.020 Å, b = 5.093 Å and c = 8.376 Å (Pannhorst and Löhn, Zeitschrift für Kristallographie 131, 455, 1970; COD 9008198). The relaxed volume is 0.6% larger. In the measured cell, the relaxed fractional coordinates put every atom within 0.05 Å of its measured place."], "notes_on_the_results": {"notes": ["Relaxed SrCO₃: space group Pnma, 20 atoms in the primitive cell, 12.91 Å³ per atom, 3.80 g/cm³", "Neighbours: Sr has 9 O at 2.57 to 2.73 Å. C has 3 O at 1.29 Å. O1 has 1 C at 1.29 Å and 3 Sr (1 at 2.57 and 2 at 2.73 Å). O2 has 1 C at 1.29 Å and 3 Sr (1 at 2.59, 1 at 2.65 and 1 at 2.67 Å). The shortest Sr–C distance is 3.03 Å.", "Formation energy: −2.463 eV per atom, from fcc Sr (space group Fm-3m, ferromagnetic in r²SCAN, unlike the real metal; the moments lower it by about 8 meV per atom), graphite (space group P6_3/mmc) and O₂ molecules.", "Cohesive energy: 6.03 eV per atom, from free atoms. The elements' own are Sr 1.79, C 7.61, O 2.81.", "Magnetism: no moments survive from a start with parallel spins.", "Band gap (r²SCAN): 5.11 eV, indirect, from the zone-boundary point k = (0.5, 0, 0) to Γ. The least direct gap is 5.13 eV, at Γ. Here k is in the reciprocal axes of the conventional cell."]}, "run_times": {"this_calculation": ["VASP, r²SCAN single point, 2 runs (20 atoms): 5.0 min (24 k-points, spin-polarised, light settings) and 5.3 min (90 k-points) on 4 vCPUs (AMD EPYC).", "The learned potential PET-OMat, finite-difference Hessian to precondition DFT's relaxation (20 atoms): 14 s on 4 vCPUs (Intel Xeon).", "VASP, r²SCAN relaxation (20 atoms, 24 k-points, 3 steps): 3.3 min on 16 vCPUs (Intel Xeon).", "VASP, r²SCAN single point with band energies (20 atoms, 36 k-points, bands at 86 k-points): 4.9 min on 16 vCPUs (AMD EPYC).", "Together these used 2.9 vCPU-hours."]}}